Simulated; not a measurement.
{"formula": "LaFe2Al9", "space_group": "I4_1/amd", "property": "orbital make-up of the electronic states", "method": {"name": "r²SCAN, with Löwdin's projections of the states", "program": "our DFT code", "known_error": "In our tests on 61 crystals, our DFT code and VASP agreed within 0.05 eV on a centre and 1 point on a share nine times in ten, but another choice of orbitals often changes a share by 10 to 60% of itself, and typically moves a centre by 0.1 eV, or by 0.3 for an early metal's d and 0.7 for a metal's p."}, "notes": ["Our DFT code projects the states on free atoms' orbitals, made orthogonal by Löwdin's method, and our own script averages over energy, so counts and shares are approximate.", "A shell's centre is the mean energy of the middle 80% of its filled states, over all its element's atoms, and its marks are the means around their 10% and 90% points. Its count includes its share of the bonds, so a formally empty shell has one too.", "Energies are from the Fermi level, and states are counted down to −12 eV, or −17 for La 5d and Al 3p. A shell may have gaps between its marks, so its centre is a mean and needn't be a level. Weight in a distant band can pull a mark far out, and the centre too.", "Densities of states are of both spins, and are converged to about 5%, except beside narrow peaks and in dips. Those at the Fermi level are averaged over about 0.1 eV, so beside a steep edge they take in its tail.", "The rest of the states lies in shells that aren't named, such as most elements' outer s, or in no orbital, as between the atoms. Most metals' empty p shells aren't projected on, so their neighbours' counts and shares take in part of that weight.", "The d shell of La is wide enough to take in part of the neighbours' states, so its weight in the filled states and at the Fermi level can be too high.", "The f shell of La is empty in the free atom, so its count is mixed in from other states, and its weight in the filled states and at the Fermi level depends much on the projection.", "The remaining notes are on the crystal's structure and ground state.", "r²SCAN puts the magnetic metals Cr, Fe and Co too low in energy beside many of their compounds, so one that has been made can seem unstable, most of all where that element is among its competing phases.", "A non-collinear magnetic order, of which none was calculated, may be lower.", "r²SCAN can give a metal moments that are too large, or that the real one lacks, and can choose the wrong order."], "caution": "The crystal's structure or ground state is in some doubt; see the notes after the results.", "values": {"filled_shells": {"La 5d": {"electrons_per_atom": 2.3, "centre_eV": -2.69, "lower_mark_eV": -6.4, "upper_mark_eV": -0.4}, "La 4f": {"electrons_per_atom": 0.2, "centre_eV": -1.48, "lower_mark_eV": -4.2, "upper_mark_eV": -0.2}, "Fe 3d": {"electrons_per_atom": 7.1, "centre_eV": -1.9, "lower_mark_eV": -3.7, "upper_mark_eV": -0.5}, "Al 3p": {"electrons_per_atom": 2.2, "centre_eV": -4.05, "lower_mark_eV": -8.3, "upper_mark_eV": -1.0}}, "states_at_the_fermi_level_per_eV_per_atom": 0.47, "mean_states_per_eV_per_atom_in_ranges_from_the_fermi_level": {"−1.5 to 0 eV": 0.57, "−0.3 to 0 eV": 0.45, "0 to 0.3 eV": 0.49, "0 to 1.5 eV": 0.5}, "shares_at_the_fermi_level_percent": {"Al 3p": 36, "Fe 3d": 34, "La 5d": 13, "La 4f": 2, "the rest": 15}, "states_at_the_fermi_level_per_eV_per_atom_of_its_element": {"La 5d": 0.76, "La 4f": 0.13, "Fe 3d": 0.96, "Al 3p": 0.23}}, "structure": {"origin_choice": 2, "cell": {"a": 10.631, "c": 6.886}, "sites": [["La", "4a", 0, 0.75, 0.125], ["Fe", "8d", 0, 0, 0.5], ["Al", "4b", 0, 0.25, 0.375], ["Al", "32i", 0.1234, 0.0509, 0.1957]], "relaxed_in": "r²SCAN", "starting_structure": "a calculated one from the Alexandria database"}, "ground_state": {"method": "r²SCAN", "program": "our DFT code", "energy_above_hull_meV_per_atom": 28, "magnetic_order": "antiferromagnetic"}, "notes_on_the_results": {"notes": ["Within 1.5 eV of the Fermi level the density of states, per eV and atom and averaged over about 0.1 eV, is highest (0.69) at −1.30 eV. Within 1.5 eV of the Fermi level it is lowest (0.43) at +0.75 eV.", "The remaining notes are on the crystal's structure and ground state.", "In its magnetic order, a distortion shifts atoms by up to 0.01 Å, which is averaged out in the structure that is given."]}, "run_times": {"this_property": ["Our DFT code, r²SCAN single point with density of states (48 atoms, 80 k-points, 490-point k-mesh for the density of states, spin-polarised): 13 min on 16 vCPUs (Intel Xeon)."]}}